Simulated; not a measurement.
{"formula": "TlSnPS4", "space_group": "Pna2_1", "property": "Mössbauer parameters", "of": {"nucleus": "119Sn"}, "method": {"name": "r²SCAN+rVV10", "program": "dft", "known_error": "In our tests its isomer shifts missed 27 measured ones by 0.12 mm/s on average, and its splittings were typically a quarter off, and too large for tin(II)."}, "notes": ["The parameters are for atoms at rest. Velocities are for the γ ray of 23.87 keV. The splitting has the sign of eQVzz, for the excited level's tabulated quadrupole moment Q of −132 mb (Stone, IAEA, INDC(NDS)-0833, 2021).", "The isomer shift is against CaSnO₃ or SnO₂, from the density at the nucleus by a straight line that is fitted to the measured shifts of 27 sites. How well it ranks similar crystals hasn't been tested.", "Spin–orbit coupling is left out, which can move the gradients at and beside Tl and Sn. In our tests it moved some heavy elements' by next to nothing, and Bi's in Bi₂Se₃ by over half.", "The remaining notes are on the crystal's structure and ground state.", "The gap in r²SCAN+rVV10 is typically 20 to 30% too narrow, by our tests.", "With spin–orbit coupling a gap in r²SCAN+rVV10 is usually too narrow, so it needn't be nearer the real one than the gap without."], "values": {"sites": {"Sn": {"isomer_shift_mm_per_s": 3.83, "quadrupole_splitting_mm_per_s": 0.6, "Vzz_1e21_V_per_m2": -7.15, "asymmetry": 0.3, "Vzz_axis": "at 21° to its shortest bond (to S)"}}}, "structure": {"cell": {"a": 11.819, "b": 8.809, "c": 6.629}, "sites": [["Tl", "4a", 0.1038, 0.1349, 0], ["Sn", "4a", 0.1312, 0.6176, 0.0454], ["P", "4a", 0.1588, 0.3729, 0.4798], ["S", "4a", 0.0463, 0.1947, 0.4943], ["S", "4a", 0.07, 0.5736, 0.4576], ["S", "4a", 0.2374, 0.849, 0.7389], ["S", "4a", 0.2426, 0.8706, 0.2331]], "relaxed_in": "r²SCAN+rVV10", "starting_structure": "a calculated one from the Materials Project"}, "ground_state": {"method": "r²SCAN+rVV10", "program": "dft", "energy_above_hull_meV_per_atom": 2, "magnetic_order": "none"}, "notes_on_the_results": {"notes": ["By Löwdin's projections, Sn's valence shell holds 1.90 s and 1.57 p electrons, of which the p orbital along the axis of Vzz holds 0.56 electrons, and the two across it 0.50 each on average. These counts move charge from anions to cations, so they compare only between sites with like neighbours, and to about 0.03 electron. In our tests an imbalance of under 0.2 electron followed the gradient poorly. In a few test crystals an s electron was worth about +3.6 mm/s of shift, and a p electron −0.4."]}, "run_times": {"this_property": ["r²SCAN+rVV10 single point with electric field gradients (28 atoms, 72 k-points): 28 s on 16 vCPUs (AMD EPYC).", "r²SCAN+rVV10 single point (28 atoms, 72 k-points): 37 s on 16 vCPUs (AMD EPYC).", "Together these used 17 vCPU-minutes."]}}